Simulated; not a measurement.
{"formula": "InSe", "space_group": "P6_3/mmc", "property": "point defect", "of": {"defect": "Cl on Se's site"}, "method": {"name": "HSE06 supercell at one k-point, with the atoms held where r²SCAN+rVV10 left them after a search in PBEsol, and corrected for its size", "program": "VASP 6.6.1, with our DFT code for the band gap and the permittivities, and pydefect 0.10.1 for the correction", "known_error": "Twenty donors' levels were 0.13 eV from measured ones on average, but the eight deeper than 0.1 eV were 0.3 off and the worst 1.2."}, "notes": ["Charges from +1 to −1 were calculated, in a supercell of 56 atoms whose images lie 10.6 Å apart. There, at one mean-value k-point, away from Γ, VASP relaxed ten defect structures with PBEsol, and then, with r²SCAN+rVV10, the best at each charge that the defect held. A relaxation stops, often at its first step in the second functional, once it is predicted to gain under 4 meV more in the first or 8 meV in the second, and that gain is counted. One that runs out of steps may have up to 50 meV left. The size correction (after Kumagai and Oba) uses a static permittivity of 7.4 to 10.5 by axis.", "A DX centre isn't ruled out, since the search has missed that deep state of charge −1 in other such donors. Only the nearest neighbours are listed, so longer bonds may be left out.", "A shallow level's depth isn't the hybrid's own, since the model takes its mass and permittivity from the study in r²SCAN."], "caution": "The crystal's structure or ground state is in some doubt; see the notes after the results.", "structure": {"cell": {"a": 4.017, "c": 16.931}, "sites": [["In", "4f", "1/3", "2/3", 0.1677], ["Se", "4f", "1/3", "2/3", 0.5928]], "relaxed_in": "r²SCAN+rVV10", "starting_structure": "a calculated one from the Materials Project"}, "values": {"host_band_gap_eV": 1.2, "stable_charges": [1, 0], "transition_levels": [{"charges": "+1/0", "above_valence_band_eV": 1.18, "below_conduction_band_eV": 0.02, "kind": "shallow donor"}]}, "ground_state": {"method": "r²SCAN+rVV10", "program": "our DFT code", "energy_above_hull_meV_per_atom": 0, "magnetic_order": "none"}, "notes_on_the_results": {"notes": ["VASP then ran HSE06 on three of the defect's structures and on the perfect cell, with the atoms held. Those are the states that were stable in r²SCAN or might become so, and the hybrid hasn't tested any other charge. The valence-band top is the perfect cell's highest level, moved by r²SCAN's step from its k-point to the true top, and the gap of 1.2 eV is HSE06's by our DFT code.", "As the Fermi level rises through the gap, the defect's charge goes from +1 to 0. (+1/0) is shallow: no deeper state of its electron was found, and a hydrogen-like model with a calculated band mass of 0.13 free-electron masses binds it by roughly 0.021 eV. No negative state was found to be stable in the gap (though the crossing (+1/−1) lies only 0.05 eV inside the conduction band).", "Counting from the valence-band top, the study from r²SCAN+rVV10's energies, in the same gap, has (+1/−1) at 1.14 eV.", "At a charge of +1, it has 3 In at 2.70 Å, where Se had 3 In at 2.64 Å, and lies 0.4 Å off the site.", "The remaining notes are on the crystal's structure and ground state.", "At its size, the gap in r²SCAN+rVV10 is typically 20 to 40% too narrow, by our tests, and can be under half the real one."]}, "run_times": {"this_property": ["Our DFT code, r²SCAN single point, 2 runs (8 atoms): 5 s (72 k-points) and 9 s (243 k-points) on 4 vCPUs (Intel Xeon 6975P-C).", "Our DFT code, r²SCAN single point with band energies, 3 runs (8 atoms): from 6 s (98 k-points, bands at 4 k-points) to 9 s (128 k-points, bands at 78 k-points) on 4 vCPUs, summing to 23 s.", "Our DFT code, HSE06 single point (8 atoms, 98 k-points): 26 s on 16 vCPUs (AMD EPYC).", "Our DFT code, r²SCAN DFPT Γ-point phonons, permittivity and Born charges with their ground state (8 atoms, 128 k-points, 128-point k-mesh for the density and further k-points of its own for the field's response): 24 s on 16 vCPUs (AMD EPYC).", "pydefect, finite-size charge corrections, 11 runs: 2 to 3 s each on 4 vCPUs (AMD EPYC), summing to 24 s.", "Its runs, timed or not, include those on the perfect crystal, and the semilocal search for the defect's structures."]}}